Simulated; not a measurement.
{"formula": "Cs2LiYbAt6", "space_group": "Fm-3m", "property": "altermagnetism and spin splitting", "method": {"name": "r²SCAN+rVV10", "program": "dft", "known_error": "Its classing of a given order agreed with a second analysis for all 137 antiferromagnets in our tests, so it is as sure as the calculated order and structure."}, "notes": ["The values leave out spin–orbit coupling.", "The remaining notes are on the crystal's structure and ground state.", "Nearly all the compounds of At from which the hull is built are copies of like elements' compounds, so a missing competing phase is likelier than usual.", "r²SCAN binds trivalent Yb too weakly, by about 0.6 eV for each Yb atom beyond its usual error, and divalent YbCl₂ by 0.4, in our tests against measurement. It also puts Yb's filled 4f levels too high, which narrows the gap of a compound of divalent Yb or closes it. Spin–orbit coupling, left out unless a result names it, is strong in At. In our r²SCAN tests it raised four astatides' formation energies by 0.2 eV per At atom, lowered KAtF₄'s by as much, and narrowed the astatides' gaps by up to 0.9 eV.", "r²SCAN+rVV10 can give a metal moments that are too large, or that the real one lacks, and can choose the wrong order."], "caution": "The crystal's structure or ground state is in some doubt; see the notes after the results.", "structure": {"cell": {"a": 12.148}, "sites": [["Cs", "8c", 0.25, 0.25, 0.25], ["Li", "4a", 0, 0, 0], ["Yb", "4b", 0.5, 0.5, 0.5], ["At", "24e", 0.2462, 0, 0]], "relaxed_in": "r²SCAN+rVV10", "starting_structure": "a guess, made by putting other elements into another crystal's structure, with its cell estimated from like compounds, by learned potentials and a fit to DFT's volumes"}, "values": {"is_altermagnet": false, "largest_spin_moment_within_a_sphere_μB": 0.53}, "ground_state": {"method": "r²SCAN+rVV10", "program": "dft", "energy_above_hull_meV_per_atom": 17, "magnetic_order": "antiferromagnetic", "kind_of_order_is_decided_in_this_method": false}, "notes_on_the_results": {"notes": ["In the calculated order, spins are opposed in 2/3 of the Yb–Yb pairs at 8.59 Å and in none at 12.15 Å. The real crystal's pattern can be another.", "It isn't an altermagnet, since a translation takes one spin's atoms to the other's, which makes the two spins' bands the same at every k-point. None of the orders that were searched is one.", "The remaining notes are on the crystal's structure and ground state.", "One compound that might be among its lowest competing phases, Yb₆At₁₃ (structure by analogy, space group P-1, with 38 atoms in its primitive cell), went uncalculated, so the energy above the hull may be too low.", "The magnetic order is undecided, since the states that were compared may fill their orbitals differently.", "In its magnetic order, a distortion shifts atoms by up to 0.01 Å, which is averaged out in the structure that is given.", "A further run with spin–orbit coupling ended with markedly other moments than the ground state's, which may or may not be the coupling's doing."]}}